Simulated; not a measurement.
{"formula": "YAgW2O8", "space_group": "P2/c", "property": "refractive index and optical absorption", "method": {"name": "r²SCAN by independent particles, moved to HSE06's gap, without excitons, local fields, phonons or spin–orbit coupling", "program": "dft", "known_error": "In our tests on 54 crystals with direct gaps over 1.2 eV, it missed the refractive index measured below the gap by 3% on average, while Abbe numbers were about a quarter too high, and absorption near the edge was often only half the measured."}, "notes": ["If p, d or f levels of W form a band edge, spin–orbit coupling mixes them, which can brighten a weak or forbidden transition, though not one that parity forbids.", "The onsets share the error of HSE06's gap. In our tests on 25 oxides of early transition metals to which it gave 2 to 4 eV, HSE06 missed the measured gap, mostly an edge of absorption, by 0.4 eV on average, and was usually too wide.", "Coordinates of k are in the reciprocal axes of the conventional cell.", "The remaining notes are on the crystal's structure and ground state.", "r²SCAN puts Cu's and Ag's filled d levels too high, so such a compound's gap is typically 0.8 to 1.5 eV too narrow, and can close."], "caution": "Some of these results are doubtful; see the notes after them.", "values": {"refractive_index_at_long_wavelengths": 2.2, "electronic_permittivity": 4.82, "refractive_index_at_589_nm": 2.28, "refractive_index_at_589_nm_by_polarisation": {"along b": 2.2, "at 10° from a": 2.23, "at 13° from c": 2.39}, "birefringence_at_long_wavelengths": 0.162, "birefringence_at_589_nm": 0.191, "abbe_number": 19, "onset_of_direct_absorption_at_1_per_μm_eV": 3.55, "onset_above_band_gap_eV": 0.26, "onset_of_direct_absorption_at_10_per_μm_eV": 3.78, "direct_absorption_at_589_nm_per_μm": 0, "efficiency_of_an_ideal_solar_cell_0.5_μm_thick_by_direct_absorption_percent": 1.0}, "structure": {"cell": {"a": 5.175, "b": 5.803, "c": 11.096, "beta": 113.39}, "sites": [["Ag", "2e", 0, 0.2076, 0.25], ["Y", "2f", 0.5, 0.7809, 0.25], ["W", "4g", 0.2597, 0.3188, 0.0094], ["O", "4g", 0.1349, 0.3917, 0.5932], ["O", "4g", 0.2492, 0.1105, 0.1241], ["O", "4g", 0.2879, 0.1309, 0.8873], ["O", "4g", 0.3814, 0.432, 0.3862]], "relaxed_in": "r²SCAN", "starting_structure": "a calculated one from the Materials Project"}, "ground_state": {"method": "r²SCAN", "program": "dft", "energy_above_hull_meV_per_atom": 24, "magnetic_order": "none"}, "notes_on_the_results": {"notes": ["Every transition is moved up by 1.10 eV, which makes the least direct gap 3.50 eV, as in HSE06. The band gap in HSE06 is 3.29 eV, and without phonons nothing is absorbed between the two.", "The transition across r²SCAN's least direct gap, at a point near k = (0.23, 0.49, 0.03), is weak: its Kane energy 2|p|²/m is 0.02 eV, as a mean over polarisations. The first transition at that point whose mean Kane energy is 1 eV or more lies 2.82 eV higher.", "The polarisations' onsets lie close together: their spread, from where one reaches 1 per μm to where all do, is 0.04 eV.", "Up to 11 eV, the mean ε₂, smoothed by 0.1 eV, has peaks of 3.6 at 5.1 eV, 5.6 at 6.6 eV and 4.7 at 9.7 eV.", "Spin–orbit coupling, which is left out, narrows the least direct gap by 0.06 eV, and may move the onsets by as much.", "The remaining notes are on the crystal's structure and ground state.", "The crystal lies 24 meV per atom above another structure of this formula, one from the Materials Project in space group C2/m."]}, "run_times": {"this_property": ["HSE06 single point with band energies (24 atoms, 36 k-points, bands at 7 k-points): 33 s on 16 vCPUs (AMD EPYC).", "r²SCAN single point with independent-particle optics (24 atoms, 75 k-points, 204 bands, k·p interpolation between the k-points): 40 s on 16 vCPUs (AMD EPYC).", "r²SCAN single point with independent-particle optics (24 atoms, 75 k-points, 1 k-point for the optics, 64 empty bands): 14 s on 16 vCPUs (AMD EPYC).", "Together these used 23 vCPU-minutes."]}}